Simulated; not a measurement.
{"formula": "CuMg7O8", "space_group": "P4/mmm", "property": "electronic permittivity and Born charges", "method": {"name": "HSE06 perturbation theory, with the ions held, on the structure from r²SCAN, in its magnetic order", "program": "dft", "known_error": "In our tests of HSE06 on 15 magnetic insulators, beside four in which it gave no value or didn't finish, the electronic permittivity was typically 6% from the measured one, and no crystal's mean error was much over 10%, except in two compounds of Eu, whose values were 20 and 51% too high."}, "notes": ["HSE06, or a U, can also open a gap in a crystal that is really a metal, and an insulator's response then doesn't apply to it.", "The indices and the reflectance, at normal incidence, hold well below the gap and above the vibrations, and the polarisability is by Clausius and Mossotti's relation. A single permittivity is a mean over directions, and the single index and the reflectance follow from the mean electronic permittivity. The principal indices are listed lowest first, and the birefringence is their spread.", "Tensors have x along a and y in the plane of a and b, and a Born tensor is that of the atom at its site's listed position, with a row for each direction of the field. An element's sites are numbered in the structure's order.", "The structure's stability wasn't tested in HSE06.", "The remaining notes are on the crystal's structure and ground state.", "Without a U, r²SCAN can turn an insulating oxide or halide with moments into a metal.", "r²SCAN can give a metal moments that are too large, or that the real one lacks, and can choose the wrong order."], "caution": "Some of these results are doubtful; see the notes after them.", "values": {"electronic_permittivity": 3.34, "refractive_index": 1.83, "principal_refractive_indices": [1.825, 1.825, 1.831], "birefringence": 0.006, "reflectance_below_the_gap": 0.086, "electronic_polarisability_Å3_per_formula_unit": 15.5, "electronic_permittivity_tensor": [[3.33, 0, 0], [0, 3.33, 0], [0, 0, 3.35]], "born_charges_e": [{"site": "Cu", "mean": 2.11, "tensor": [[2.13, 0, 0], [0, 2.13, 0], [0, 0, 2.07]]}, {"site": "Mg1", "mean": 2.14, "tensor": [[2.0, 0, 0], [0, 2.0, 0], [0, 0, 2.41]]}, {"site": "Mg2", "mean": 1.97, "tensor": [[2.03, 0, 0], [0, 2.03, 0], [0, 0, 1.87]]}, {"site": "Mg3", "mean": 2.03, "tensor": [[1.99, 0, 0], [0, 1.99, 0], [0, 0, 2.1]]}, {"site": "Mg4", "mean": 2.0}, {"site": "O1", "mean": -2.06, "tensor": [[-2.0, 0, 0], [0, -1.99, 0], [0, 0, -2.21]]}, {"site": "O2", "mean": -2.06, "tensor": [[-1.99, 0, 0], [0, -2.52, 0], [0, 0, -1.65]]}, {"site": "O3", "mean": -2.02, "tensor": [[-1.85, 0, 0], [0, -1.85, 0], [0, 0, -2.38]]}, {"site": "O4", "mean": -1.98}]}, "structure": {"cell": {"a": 4.211, "c": 8.382}, "sites": [["Cu", "1a", 0, 0, 0], ["Mg", "1b", 0, 0, 0.5], ["Mg", "1c", 0.5, 0.5, 0], ["Mg", "1d", 0.5, 0.5, 0.5], ["Mg", "4i", 0, 0.5, 0.248], ["O", "2e", 0, 0.5, 0.5], ["O", "2f", 0, 0.5, 0], ["O", "2g", 0, 0, 0.2507], ["O", "2h", 0.5, 0.5, 0.2492]], "relaxed_in": "r²SCAN", "starting_structure": "a calculated one, made by putting other elements into a structure from the Materials Project or the Crystallography Open Database and relaxing it with the learned potential PET-OMat"}, "ground_state": {"method": "r²SCAN", "program": "dft", "energy_above_hull_meV_per_atom": 22, "magnetic_order": "ferromagnetic", "kind_of_order_is_decided_in_this_method": false}, "notes_on_the_results": {"notes": ["The crystal has no gap in r²SCAN, and a separate run found one of 0.81 eV in HSE06.", "Where the gap without exact exchange is narrow or closed, as it is here, HSE06's electronic permittivity can be far off.", "The remaining notes are on the crystal's structure and ground state.", "The magnetic order is undecided, since the lowest states are too close to rank with confidence.", "The Cu ions lie on a symmetry axis and, by a rough count from the net moment, may have their d level partly filled, and no run started from a Jahn–Teller distortion that alternates from ion to ion. So r²SCAN could have missed a gap that needs such a distortion, or an order of the orbitals or charges.", "The ground state's Fermi level lies about 1.2 eV below a gap of about 1.9 eV, with 1 hole between them for every 16 atoms."]}, "run_times": {"this_property": ["HSE06 single point (16 atoms, 75 k-points, spin-polarised): 29 s on 16 vCPUs (AMD EPYC).", "HSE06 DFPT permittivity and Born charges with their ground state (16 atoms, 75 k-points, spin-polarised): 5.9 min on 32 vCPUs (AMD EPYC).", "Together these used 3.3 vCPU-hours."]}}